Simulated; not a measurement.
{"formula": "ZnSc2GeO6", "space_group": "R3", "property": "dielectric response", "method": {"name": "r²SCAN perturbation theory, at 0 K", "program": "dft", "known_error": "In our tests against measurements, in r²SCAN, electronic permittivities under 5, in transition metals' compounds, were typically 10% off (4 crystals), and static ones under 20 were 4% off (85, mostly measured at room temperature)."}, "notes": ["The indices and the reflectance, at normal incidence, hold well below the gap and above the vibrations, and the polarisability is by Clausius and Mossotti's relation. A single permittivity is a mean over directions, and the single index and the reflectance follow from the mean electronic permittivity. The principal indices are listed lowest first, and the birefringence is their spread.", "Tensors have x along a and y in the plane of a and b, and a Born tensor is that of the atom at its site's listed position, with a row for each direction of the field. An element's sites are numbered in the structure's order.", "The listed frequencies are harmonic, at Γ and transverse, with each degenerate set given once. Stability away from Γ wasn't calculated.", "The static permittivity is for a cell that keeps its shape, so it leaves out any part from a piezoelectric strain.", "The remaining notes are on the crystal's structure and ground state.", "The gap in r²SCAN is typically 20 to 30% too narrow, by our tests."], "values": {"static_permittivity": 18.1, "electronic_permittivity": 4.28, "ionic_permittivity": 13.8, "refractive_index": 2.07, "principal_refractive_indices": [2.037, 2.083, 2.083], "birefringence": 0.046, "reflectance_below_the_gap": 0.121, "electronic_polarisability_Å3_per_formula_unit": 13.4, "static_permittivity_tensor": [[15.1, 0, 0], [0, 15.1, 0], [0, 0, 24.2]], "electronic_permittivity_tensor": [[4.34, 0, 0], [0, 4.34, 0], [0, 0, 4.15]], "born_charges_e": [{"site": "Zn", "mean": 2.37, "tensor": [[2.39, 0.05, 0], [-0.05, 2.39, 0], [0, 0, 2.32]]}, {"site": "Sc1", "mean": 3.85, "tensor": [[4.12, -0.17, 0], [0.17, 4.12, 0], [0, 0, 3.3]]}, {"site": "Sc2", "mean": 3.96, "tensor": [[3.89, 0.03, 0], [-0.03, 3.89, 0], [0, 0, 4.1]]}, {"site": "Ge", "mean": 4.05, "tensor": [[4.11, 0.03, 0], [-0.03, 4.11, 0], [0, 0, 3.94]]}, {"site": "O1", "mean": -2.38, "tensor": [[-2.45, 0.02, -0.64], [-0.07, -2.45, -0.15], [-0.77, -0.23, -2.24]]}, {"site": "O2", "mean": -2.36, "tensor": [[-2.61, 0.23, -0.15], [0.28, -2.17, 0.43], [-0.11, 0.49, -2.31]]}], "infrared_active_frequencies_cm-1": [105, 190, 218, 249, 278, 280, 331, 362, 375, 413, 425, 446, 465, 533, 546, 615, 629, 671], "permittivity_that_each_adds": [2.85, 0.59, 0.05, 0.28, 2.62, 1.0, 0.72, 1.55, 0.18, 0.41, 0.91, 1.92, 0.47, 0.19, 0.07, 0.03, 0.01, 0.01], "other_optical_frequencies_cm-1": [], "highest_polar_longitudinal_frequency_cm-1": 725}, "structure": {"cell": {"a": 5.185, "c": 13.893}, "sites": [["Zn", "3a", 0, 0, 0], ["Sc", "3a", 0, 0, 0.2218], ["Sc", "3a", 0, 0, 0.729], ["Ge", "3a", 0, 0, 0.5212], ["O", "9b", 0.0349, 0.3376, 0.1233], ["O", "9b", 0.0447, 0.6617, 0.2818]], "relaxed_in": "r²SCAN", "starting_structure": "a calculated one from the Alexandria database"}, "ground_state": {"method": "r²SCAN", "program": "dft", "energy_above_hull_meV_per_atom": 63, "magnetic_order": "none"}, "notes_on_the_results": {"notes": ["Of the 13.8 that the ions add to the mean permittivity, 2.85 comes from the vibration at 105 cm⁻¹ (kinetic energy 70% Zn and 15% O), 2.62 from that at 278 cm⁻¹ (50% Sc and 48% O) and 1.92 from that at 446 cm⁻¹ (83% O and 12% Ge). The polar vibrations' mean frequency, weighted by what each adds and taken over inverse squares, is 194 cm⁻¹.", "The lowest optical vibration's kinetic energy is 70% Zn and 15% O, and the highest one's 99% O."]}, "run_times": {"this_property": ["r²SCAN DFPT Γ-point phonons, permittivity and Born charges with their ground state (10 atoms, 98 k-points, further k-points of its own for the field's response): 22 s on 16 vCPUs (Intel Xeon)."]}}